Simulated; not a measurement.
{"formula": "La3YCo2", "space_group": "C2/m", "property": "orbital make-up of the electronic states", "method": {"name": "r²SCAN, with Löwdin's projections of the states", "program": "our DFT code", "known_error": "In our tests on 61 crystals, our DFT code and VASP agreed within 0.05 eV on a centre and 1 point on a share nine times in ten, but another choice of orbitals often changes a share by 10 to 60% of itself, and typically moves a centre by 0.1 eV, or by 0.3 for an early metal's d and 0.7 for a metal's p."}, "notes": ["Our DFT code projects the states on free atoms' orbitals, made orthogonal by Löwdin's method, and our own script averages over energy, so counts and shares are approximate.", "A shell's centre is the mean energy of the middle 80% of its filled states, over all its element's atoms, and its marks are the means around their 10% and 90% points. Its count includes its share of the bonds, so a formally empty shell has one too.", "Energies are from the Fermi level, and states are counted down to −12 eV, or −17 for La 5d and Y 4d. A shell may have gaps between its marks, so its centre is a mean and needn't be a level. Weight in a distant band can pull a mark far out, and the centre too.", "Densities of states are of both spins, and are converged to about 5%, except beside narrow peaks and in dips. Those at the Fermi level are averaged over about 0.1 eV, so beside a steep edge they take in its tail.", "The rest of the states lies in shells that aren't named, such as most elements' outer s, or in no orbital, as between the atoms. Most metals' empty p shells aren't projected on, so their neighbours' counts and shares take in part of that weight.", "The d shells of La and Y are wide enough to take in part of the neighbours' states, so their weight in the filled states and at the Fermi level can be too high.", "The f shell of La is empty in the free atom, so its count is mixed in from other states, and its weight in the filled states and at the Fermi level depends much on the projection.", "The remaining notes are on the crystal's structure and ground state.", "r²SCAN puts the magnetic metals Cr, Fe and Co too low in energy beside many of their compounds, so one that has been made can seem unstable, most of all where that element is among its competing phases."], "caution": "The crystal's structure or ground state is in some doubt; see the notes after the results.", "values": {"filled_shells": {"La 5d": {"electrons_per_atom": 2.3, "centre_eV": -1.59, "lower_mark_eV": -2.5, "upper_mark_eV": -0.3}, "La 4f": {"electrons_per_atom": 0.2, "centre_eV": -1.38, "lower_mark_eV": -2.2, "upper_mark_eV": -0.3}, "Y 4d": {"electrons_per_atom": 1.9, "centre_eV": -1.49, "lower_mark_eV": -2.5, "upper_mark_eV": -0.2}, "Co 3d": {"electrons_per_atom": 8.0, "centre_eV": -1.57, "lower_mark_eV": -2.2, "upper_mark_eV": -1.1}}, "states_at_the_fermi_level_per_eV_per_atom": 0.95, "mean_states_per_eV_per_atom_in_ranges_from_the_fermi_level": {"−1.5 to 0 eV": 1.4, "−0.3 to 0 eV": 0.86, "0 to 0.3 eV": 0.89, "0 to 1.5 eV": 1.24}, "shares_at_the_fermi_level_percent": {"La 5d": 51, "Y 4d": 16, "Co 3d": 11, "La 4f": 5, "the rest": 19}, "states_at_the_fermi_level_per_eV_per_atom_of_its_element": {"La 5d": 0.96, "La 4f": 0.089, "Y 4d": 0.88, "Co 3d": 0.3}}, "structure": {"cell": {"a": 16.911, "b": 4.034, "c": 12.114, "beta": 123.64}, "sites": [["La", "4i", 0.0483, 0, 0.2017], ["La", "4i", 0.1888, 0, 0.5601], ["La", "4i", 0.3035, 0, 0.9343], ["Y", "4i", 0.4319, 0, 0.3193], ["Co", "4i", 0.1353, 0, 0.8631], ["Co", "4i", 0.3819, 0, 0.6095]], "relaxed_in": "r²SCAN", "starting_structure": "a calculated one from the Alexandria database"}, "ground_state": {"method": "r²SCAN", "program": "our DFT code", "energy_above_hull_meV_per_atom": 123, "magnetic_order": "ferromagnetic", "kind_of_order_is_decided_in_this_method": false}, "notes_on_the_results": {"notes": ["Within 1.5 eV of the Fermi level the density of states, per eV and atom and averaged over about 0.1 eV, is highest (3.47) at −1.30 eV. It stays above half of that from −2.28 to −1.12 eV, which reaches beyond those 1.5 eV. Within 1.5 eV of the Fermi level it is lowest (0.56) at −0.50 eV.", "The remaining notes are on the crystal's structure and ground state.", "The magnetic order is undecided, since the lowest states are too close to rank with confidence. DFT often gives a metal weak moments that the real one lacks, so this one's may not be real."]}, "run_times": {"this_property": ["Our DFT code, r²SCAN single point with density of states, 2 runs (12 atoms, 9×9×9 k-mesh, 17×17×17 k-mesh for the density of states, spin-polarised): 16 to 23 min each on 16 vCPUs (AMD EPYC)."]}}